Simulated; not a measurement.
{"formula": "Er2CdGe2", "space_group": "P4/mbm", "property": "Bader charges", "method": {"name": "r²SCAN, with Bader's analysis of the density", "program": "our DFT code", "known_error": "In our tests on ten compounds of lanthanides with 4f in the core, our DFT code's charge on the lanthanide was 0.03 to 0.08 e higher than VASP's, and no other element's differed by more."}, "notes": ["A Bader charge is not an oxidation state: in a salt it's usually smaller, and in an alloy it also counts how the atoms share the space.", "Our own script averages the atoms' charges, and gives any maximum of the density on a bond between two like atoms of a non-metal or metalloid to those atoms.", "Electrons between the atoms, as in an electride, count as an atom's unless the density has a maximum there.", "The remaining notes are on the crystal's structure and ground state.", "Er is calculated as trivalent, with its 4f electrons held in the core, so their moment and levels are left out. Its PAW file is pslibrary's, regenerated with an added f projector that was set by agreement with VASP."], "structure": {"cell": {"a": 7.218, "c": 4.142}, "sites": [["Er", "4g", 0.1781, 0.6781, 0], ["Cd", "2b", 0, 0, 0.5], ["Ge", "4h", 0.3782, 0.8782, 0.5]], "relaxed_in": "r²SCAN", "starting_structure": "a calculated one from the Materials Project"}, "values": {"mean_charges_e": {"Er": 1.5, "Cd": -0.38, "Ge": -1.31}, "mean_basin_volumes_Å3": {"Er": 17.0, "Cd": 24.7, "Ge": 24.6}}, "ground_state": {"method": "r²SCAN", "program": "our DFT code", "energy_above_hull_meV_per_atom": 0, "magnetic_order_without_4f_moments": "none"}, "run_times": {"this_property": ["Our DFT code, r²SCAN single point with Bader charges (10 atoms, 400 k-points): 25 s on 4 vCPUs (AMD EPYC)."]}}